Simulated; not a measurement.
{"formula": "Y7SbSe5", "space_group": "Cmcm", "property": "Mössbauer parameters", "of": {"nucleus": "121Sb"}, "method": {"name": "r²SCAN+rVV10", "program": "dft", "known_error": "In our tests its isomer shifts missed 16 measured ones by 0.5 mm/s on average, and its quadrupole couplings missed 83 measured ones of various elements, three of them Sb's, by 10% in the median."}, "notes": ["The parameters are for atoms at rest. Velocities are for the γ ray of 37.13 keV. The coupling is eQVzz, for the ground level's tabulated quadrupole moment Q of −543 mb (Stone, IAEA, INDC(NDS)-0833, 2021).", "The hyperfine field rests on the calculated magnetic order, leaves out its orbital and dipolar parts, and isn't given as a value. At Sb in Pd₂MnSb it was 15% too large (Phys. Rev. C 13, OSTI 7362589).", "The isomer shift is against InSb, from the density at the nucleus by a straight line that is fitted to the measured shifts of 16 sites. In our tests that line put InSb itself at +0.47 mm/s, and not at zero. How well it ranks similar crystals hasn't been tested.", "Spin–orbit coupling is left out, which can move the gradients at and beside Sb. In our tests it moved some heavy elements' by next to nothing, and Bi's in Bi₂Se₃ by over half.", "The gradients are those of the magnetic state, whose order, uneven filling of the orbitals or slight distortion can give a site a gradient or an asymmetry that the structure's symmetry forbids.", "Where the asymmetry is near 1, the signs and Vzz's axis say little."], "caution": "The crystal's structure or ground state is in some doubt; see the notes after the results.", "structure": {"cell": {"a": 4.059, "b": 13.356, "c": 24.026}, "sites": [["Y", "4c", 0, 0.4765, 0.25], ["Y", "8f", 0, 0.0979, 0.6195], ["Y", "8f", 0, 0.1852, 0.1779], ["Y", "8f", 0, 0.3616, 0.537], ["Sb", "4c", 0, 0.8076, 0.25], ["Se", "4a", 0, 0, 0], ["Se", "8f", 0, 0.2762, 0.0712], ["Se", "8f", 0, 0.4523, 0.6412]], "relaxed_in": "r²SCAN+rVV10", "starting_structure": "a calculated one from the Alexandria database"}, "values": {"sites": {"Sb": {"isomer_shift_mm_per_s": 1.71, "quadrupole_coupling_mm_per_s": 5.21, "Vzz_1e21_V_per_m2": -11.9, "asymmetry": 0.96, "Vzz_axis": "along a", "contact_hyperfine_field_T": null}}}, "ground_state": {"method": "r²SCAN+rVV10", "program": "dft", "energy_above_hull_meV_per_atom": 0, "magnetic_order": "ferromagnetic", "kind_of_order_is_decided_in_this_method": false}, "notes_on_the_results": {"notes": ["At Sb the calculation gives a contact hyperfine field of −2.0 T, counted as positive along the crystal's net spin moment.", "By Löwdin's projections, Sb's valence shell holds 1.48 s and 3.87 p electrons, of which the p orbital along the axis of Vzz holds 1.31 electrons, and the two across it 1.28 each on average. These counts move charge from anions to cations, so they compare only between sites with like neighbours, and to about 0.03 electron. In our tests an imbalance of under 0.2 electron followed the gradient poorly. In a few test crystals an s electron was worth about −19 mm/s of shift, and a p electron +1.", "The remaining notes are on the crystal's structure and ground state.", "The magnetic order is undecided, since a rougher run with opposed spins, which are slight within the atomic spheres, ended near or below parallel spins and wasn't followed up. DFT often gives a metal weak moments that the real one lacks, so this one's may not be real."]}, "run_times": {"this_property": ["r²SCAN+rVV10 single point with electric field gradients, 2 runs (26 atoms, spin-polarised): 2.4 min (80 k-points) and 3.2 min (216 k-points) on 16 vCPUs (Intel Xeon).", "r²SCAN+rVV10 single point (26 atoms, 160 k-points, spin-polarised): 4.5 min on 16 vCPUs (Intel Xeon).", "Together these used 2.7 vCPU-hours."]}}